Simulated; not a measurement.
{"formula": "Ca2MgIr2Al", "space_group": "Ibam", "property": "optical response and colour of a metal", "method": {"name": "r²SCAN", "program": "dft", "known_error": "In our tests on 21 metals, its reflectance near 633 nm missed the measured one by 4 percentage points in the median, but by 19 to 28 in copper, TiN and AuAl₂, and in an earlier test by 38 in VN."}, "notes": ["The spectrum is that of independent particles, without local fields or spin–orbit coupling. The free electrons' damping isn't calculated, but taken as 0.1 eV. The transitions between bands are smeared by 0.1 eV, and their lifetimes, which would smooth peaks and dips, are left out.", "A reflectance is a flat surface's at normal incidence, and the colour is that of its mirror reflection in daylight. They and ε are means over polarisations. The film is free-standing and has that mean ε, and the sunlight is AM1.5G. The sphere is far smaller than the wavelength, and a value for a range is a mean over photon energy.", "The lowest plasmon is taken as the first energy at which ε₁ rises through zero with an ε₂ under 2, or under 5 if that zero is sharp. The strongest peak of energy loss can lie far higher."], "structure": {"cell": {"a": 5.888, "b": 14.327, "c": 5.882}, "sites": [["Ca", "8j", 0.2458, 0.175, 0], ["Mg", "4a", 0, 0, 0.25], ["Ir", "8j", 0.2253, 0.3938, 0], ["Al", "4b", 0.5, 0, 0.25]], "relaxed_in": "r²SCAN", "starting_structure": "a calculated one from the Alexandria database"}, "values": {"unscreened_plasma_energy_of_free_electrons_eV": 3.25, "least_unscreened_plasma_energy_over_polarisations_eV": 2.43, "polarisation_of_plasmon_and_onset": "along c", "lowest_plasmon_eV": 7.98, "interband_onset_eV": null, "reflectance_percent": {"450 nm": 53, "550 nm": 57, "633 nm": 60, "650 nm": 62}, "permittivity_at_633_nm": {"ε1": -6.3, "ε2": 19}, "interband_ε2": {"0.5 eV": 54, "0.75 eV": 41, "1 eV": 35, "1.25 eV": 26, "1.5 eV": 23, "2 eV": 18, "3 eV": 12, "5 eV": 4.2}, "plasmonic_quality_−ε1/ε2_at_633_nm": 0.34, "colour_CIELAB": {"L*": 80, "a*": 1, "b*": 3, "C*": 4}, "sunlight_absorbed_by_an_opaque_piece_percent": 41, "daylight_through_a_10_nm_film_percent": 27, "width_of_hyperbolic_range_eV": 0.0, "absorption_of_a_small_sphere_in_water_um2_per_um3": {"400 to 700 nm": 19, "700 to 1350 nm": 5.0}, "mean_interband_ε2_from_800_to_2500_nm": 34}, "ground_state": {"method": "r²SCAN", "program": "dft", "energy_above_hull_meV_per_atom": 42, "magnetic_order": "none"}, "notes_on_the_results": {"notes": ["The free electrons' plasma energy is 3.25 eV (3.5 along a, 2.4 along b and 3.7 along c). The plasmon is given for light polarised along c, where the crystal conducts best. With the transitions between bands, the lowest plasmon lies at 7.98 eV, where that polarisation's ε₁ rises through zero and ε₂, with the free electrons' part, is 1.9. By axis, the lowest plasmons are: none under 8 eV (a zero at 7.54 eV is too damped) along a, 7.82 eV (a zero at 0.62 eV is too damped) along b and 7.98 eV along c.", "For light polarised along c, the ε₂ of the transitions between bands is already over 1 at 0.3 eV, the lowest energy that is looked at, so no onset is given. A clear window, in which it stays under 1 just above the plasmon, is looked for only where the plasmon lies under 5 eV.", "At 633 nm, depending on the polarisation, it reflects 61% along a, 57% along b and 62% along c, a contrast of 5 points.", "The absorption of a small sphere of it in water has no strong, clear peak between 0.5 and 5 eV, but rises to 113 μm² per μm³ by 5 eV. The sphere's plasmon needs ε₁ near −3.5 and a small ε₂.", "From 1.19 eV to 1.77 eV, ε₁ is negative for one polarisation and positive for another, and that is the widest of several such stretches. But to count as hyperbolic it has to be larger in size than ε₂ in both, and no such range is 0.05 eV wide. Within that stretch it comes nearest at 1.68 eV, where ε is −5.0 + 27i along a, 12 + 32i along b and −9.1 + 25i along c."]}, "run_times": {"this_property": ["r²SCAN single point with independent-particle optics (12 atoms, 243 k-points, 179 bands, k·p interpolation between the k-points): 2.7 min on 4 vCPUs (AMD EPYC)."]}}